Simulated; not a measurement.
{"formula": "CuTe2", "space_group": "P-3m1", "property": "plasma frequency and Fermi velocity", "method": {"name": "r²SCAN+rVV10", "program": "The DFT code and BoltzTraP2 26.3.1", "known_error": "In our tests on 28 metals, its plasma frequencies missed the measured ones by 13% in the median and were mostly too high, most of all in the magnets Fe and FeSn, at 1.7 and 2.6 times the measured."}, "notes": ["BoltzTraP2 interpolated the bands from 375 irreducible k-points. The sums over the Fermi surface are at 300 K, without spin–orbit coupling. The plasma frequency is Drude's, unscreened. All electrons are taken to have one mean free path λ, which isn't calculated. Correlations that make electrons heavier are left out."], "caution": "The crystal's structure or ground state is in some doubt; see the notes after the results.", "structure": {"cell": {"a": 3.978, "c": 5.09}, "sites": [["Cu", "1a", 0, 0, 0], ["Te", "2d", "1/3", "2/3", 0.2734]], "relaxed_in": "r²SCAN+rVV10", "starting_structure": "a calculated one from the Alexandria database"}, "values": {"plasma_frequency_eV": 7.47, "rms_fermi_velocity_1e5_m_per_s": 10.2, "resistivity_times_mean_free_path_1e-16_ohm_m2": 9.33, "lowest_plasma_frequency_eV": 6.93, "highest_plasma_frequency_eV": 8.45, "resistivity_times_mean_free_path_along_best_axis_1e-16_ohm_m2": 7.7, "resistivity_times_mean_free_path_along_worst_axis_1e-16_ohm_m2": 10.4}, "ground_state": {"method": "r²SCAN+rVV10", "program": "dft", "energy_above_hull_meV_per_atom": 31, "magnetic_order": "none"}, "notes_on_the_results": {"notes": ["The plasma frequency is 6.93 eV in the ab plane and 8.45 along c, with a root mean square of 7.47. On their own k-mesh, these sums have 0.48 states per eV and atom at the Fermi level.", "The resistivity times λ is 10.4 × 10⁻¹⁶ Ω m² in the ab plane and 7.70 along c, with a harmonic mean of 9.33.", "The remaining notes are on the crystal's structure and ground state.", "Another structure of this formula, one built by analogy with a form of AuTe₂, in space group P2/c, lies 16 meV per atom below the crystal.", "Another structure of this formula, one from the Materials Project in space group Pa-3, lies 6 meV per atom below the crystal."]}, "run_times": {"this_property": ["r²SCAN+rVV10 single point with band energies, 3 runs (3 atoms, 800 k-points): from 6 s (bands at 131 k-points) to 7 s (bands at 320 k-points) on 4 vCPUs (AMD EPYC), summing to 20 s.", "BoltzTraP2, band interpolation and Boltzmann transport, 2 runs (3 atoms, 5 bands): 17 s (131 irreducible k-points) and 18 s (375 irreducible k-points) on 4 vCPUs (Intel Xeon).", "Together these used 3.7 vCPU-minutes."]}}